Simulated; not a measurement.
{"material": "amorphous Si₅₀Li₂₃Al₁₅Sr₁₂ oxide", "nominal_atomic_percent": {"Al": 6.1, "Li": 9.35, "O": 59.35, "Si": 20.33, "Sr": 4.88}, "how_its_cells_were_made": "The learned potential PET-MAD-S 1.6 cooled 6 melts of about 102 atoms (starting temperature 4000 to 4400 K) at 110 to 120 K/ps, with its pressure corrected to DFT's, to 45% of their starting temperature, and then to 300 K in a few ps. VASP, in r²SCAN+rVV10 without spin, then relaxed each glass's atoms and volume at 0 K. Springs kept the hot anions from pairing. So fast a quench leaves more disorder than a real glass has, and the composition may really crystallise or unmix.", "cells": 6, "density": {"method": "The volume that VASP's r²SCAN+rVV10 gave after the learned potential's quench.", "known_error": "It was 4% from the measured density (root mean square) in 45 oxide glasses and dense films.", "g_per_cm3": 2.76}, "thermal_conductivity": {"method": "Calculated by the harmonic theory of Allen and Feldman, in r²SCAN+rVV10 without spin, by our plane-wave PAW DFT code. That relaxed each cell's atoms again at its volume, to 0.003 eV/Å, and found its force constants by perturbation theory, at 500 eV and Γ. They were interpolated to 4×4×4 wavevectors, with the long-ranged forces of the Born charges. A mode's diffusivity sums its couplings to the others by the heat flux, and we gave that sum's delta function a Gaussian's standard deviation of 1.3 to 1.4 meV, which is four spacings of the lower half of the modes. The modes have Bose–Einstein statistics, and the structure is frozen at every temperature. Anharmonicity, the long free paths of sound waves, any electrons' heat and a film's interfaces are left out.", "known_error": "It usually reads low, and it failed its check on films. For about 55 bulk oxide glasses at room temperature, it gave a median 0.8 of the measured value, and 0.65 to 1.1 for eight in ten. About a quarter of those were measured as diffusivities, which we multiplied by our own heat capacities. For 19 oxide and nitride films the median was 0.8 too, but that range was 0.5 to 1.6, and it predicted the changes between one laboratory's films no better than assuming none. In–Zn and In–Ga–Zn oxides read 0.45 to 0.75, and no oxide of Hf or Zr could be checked. Other temperatures are nearly unchecked, and the cold values can be much lower still, as Si₃N₄'s was at 100 K.", "numerical_tests": "In tests on three to fourteen oxide cells each, other k-points, a higher cutoff or HSE06 moved the value at 300 K by under 2%. Twice the atoms moved Al₂O₃'s by 2%, and SiO₂'s by −1 ± 8%. VASP's force constants, with our own sum, agreed within 3% in two cells.", "cautions": ["Some of these results are doubtful; see the notes after them."], "at_300_k_w_per_m_k": 0.882, "its_standard_error_over_the_cells": 0.02, "by_cell_at_300_k_w_per_m_k": {"1": 0.873, "2": 0.883, "3": 0.802, "4": 0.961, "5": 0.894, "6": 0.88}, "thermal_diffusivity_at_300_k_mm2_per_s": 0.433, "by_temperature_w_per_m_k": {"100 K": 0.43, "150 K": 0.604, "200 K": 0.728, "250 K": 0.817, "300 K": 0.882, "400 K": 0.969, "500 K": 1.02, "600 K": 1.06}, "notes_on_the_results": {"cautions": ["In cell 2, some interpolated modes away from Γ are imaginary, and are left out."]}}, "minimum_thermal_conductivity": {"method": "Cahill and Pohl's formula, for comparison, with the speeds of sound from Voigt's averages of VASP's r²SCAN+rVV10 elastic constants. For those a learned potential proposed how the ions follow a strain.", "known_error": "For about 75 oxides and nitrides, the value at 300 K was a median 1.0 times the measured one, and 0.7 to 1.6 for eight in ten. Such cells' Young's moduli average about a fifth under the measured ones, so the speeds are probably a tenth low.", "longitudinal_and_transverse_speeds_km_per_s": [5.66, 3.2], "at_300_k_w_per_m_k": 1.0, "at_high_temperature_w_per_m_k": 1.2}, "thermodynamics": {"method": "Our harmonic sums over the same r²SCAN+rVV10 modes of our DFT code, at constant volume.", "known_error": "They weren't checked against measurements. They leave out anharmonicity, expansion, the glass transition and the configurational entropy.", "heat_capacity_j_per_g_k": {"100 K": 0.276, "150 K": 0.429, "200 K": 0.554, "250 K": 0.656, "300 K": 0.738, "400 K": 0.858, "500 K": 0.937, "600 K": 0.988}, "vibrational_entropy_at_300_k_j_per_k_and_mole_of_atoms": 15.9, "zero_point_energy_mev_per_atom": 92.0}, "vibrations": {"method": "Our sums over the same harmonic r²SCAN+rVV10 modes and Allen–Feldman diffusivities of our DFT code, with the cells pooled. A participation ratio is 1 where all atoms share a mode's energy equally.", "known_error": "They weren't checked against measurements. In four cells of various glasses, VASP's wavenumbers agreed within about 5 cm⁻¹ (root mean square). So small a cell describes the lowest band poorly, and overstates a localised mode's participation ratio.", "columns": ["per cent of the modes", "their mean diffusivity in mm²/s", "per cent of the conductivity at 300 K", "their mean participation ratio at Γ", "per cent of the infrared intensity at Γ, by the Born charges of every cell"], "by_wavenumber_per_cm": {"0 to 100": [6.8, 0.731, 17.7, 0.23, 0.7], "100 to 200": [13.7, 0.569, 26.7, 0.41, 2.0], "200 to 300": [13.2, 0.45, 18.9, 0.43, 3.3], "300 to 400": [13.7, 0.402, 15.6, 0.44, 6.7], "400 to 500": [12.6, 0.343, 10.7, 0.44, 12.6], "500 to 600": [7.2, 0.279, 4.2, 0.34, 5.9], "600 to 700": [6.2, 0.243, 2.6, 0.29, 5.1], "700 to 800": [5.6, 0.168, 1.3, 0.22, 5.7], "800 to 900": [2.9, 0.061, 0.2, 0.1, 6.9], "900 to 1000": [6.9, 0.136, 0.7, 0.14, 23.7], "1000 to 1100": [7.6, 0.214, 1.0, 0.19, 19.7], "1100 to 1200": [3.2, 0.234, 0.3, 0.1, 6.9], "1200 to 1300": [0.4, 0.055, 0.0, 0.02, 0.8]}}, "dielectric_response": {"method": "Perturbation theory in r²SCAN+rVV10 by our DFT code, on a shifted 2×2×2 mesh, with the ions' part from the harmonic modes at Γ. One soft mode can dominate that part in a cell, so these are medians over every cell.", "known_error": "These weren't themselves checked against measurements. In 356 oxide cells both constants were a median 2% above those of a method in VASP, whose static constant erred by about 25% against measured oxides. That one was 1.6 to 1.8 times too high for five of nine films with much La or Zr, and only 0.4 to 0.6 of the four highest measured constants, those of Nb₂O₅, SrTa₂O₆, LaLuO₃ and a bismuth borate.", "electronic_dielectric_constant": 2.46, "static_dielectric_constant": 6.86, "mean_born_charges_e": {"Al": 2.64, "Li": 1.05, "O": -1.7, "Si": 3.07, "Sr": 2.4}}, "run_times": ["r²SCAN+rVV10 relaxation, perturbation theory with a field and Allen–Feldman sums in our DFT code, 6 runs (97 to 103 atoms): 392 to 556 s each on 16 vCPUs (AMD EPYC)."]}